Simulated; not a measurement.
{"reaction": "[Hf(OH)₂(H₂O)₆]²⁺ + C₂H₄O₃ ⇌ [Hf(C₂H₂O₃)(H₂O)₆]²⁺ + 2 H₂O", "what": "Exchange of hydroxide, oxide or water for C₂H₄O₃, to give Hf(IV) with 1 × glycolate, at a net charge of +2", "ligand": {"name": "glycolate", "as_a_neutral_molecule": "C₂H₄O₃", "SMILES_without_its_movable_protons,_and_with_its_donors_numbered": "[O-:1]CC([O-:2])=[O:3]"}, "about": "An equilibrium in water at 25 °C and infinite dilution, of the sort that decides what wet etches, cleans and polishes dissolve and keep in solution. A complex here has one central atom, and is given in its lowest form found, with whatever number of bound waters that has. Ions and ligands are crossed to fill series, so many of these species would really precipitate, polymerise or react further, or form too slowly to be seen, and none of that is considered.", "series": ["Exchange of hydroxide, oxide or water for C₂H₄O₃, to give M(IV) with 1 × glycolate, at a net charge of +2", "Exchange of hydroxide, oxide or water for L, with a charge of 0, to give Hf(IV) with 1 × L, at a net charge of +2", "Exchange of hydroxide, oxide or water for C₂H₄O₃, to give Hf(IV) with n × glycolate, at a net charge of +2", "Exchange of hydroxide, oxide or water for C₂H₄O₃, to give Hf(IV) with 1 × glycolate, at a net charge of q"], "method": {"solvent": "There are two models of the water, both inside a continuum. The fuller one gives each solute 12 explicit outer waters, beyond any that are bound to its centre. The other has no outer waters. The continuum has no hydrogen bonds, and hydrates small or highly charged ions too weakly, so without outer waters a reaction that neutralises charge is often too favourable by many powers of ten.", "structures": "The learned potential OrbMol-v2, with a cheap continuum and corrections from DFT, searched the number of bound waters, the donors, the protons' places, the shape and the conformation. The lowest forms were then relaxed in B3LYP-D4 by PySCF, in C-PCM water with SMD's radii, with def2-SVP on H to F, def2-TZVP on heavier atoms (less the main groups' f functions), and diffuse functions on N, chalcogens and halogens. They were ranked by their free energy in ωB97M-V, the main method, less 8 kJ/mol for each bound water, which is our estimate of its gain from outer waters. The lowest was given outer waters, as were any close second and any likely form with one or two more bound waters, which may last only among outer ones. The lowest of those was then taken, by that method and the potential's vibrations, or by DFT's own where those were in doubt. It's used in every method. The model with no outer waters uses the form from which that cluster was begun, which needn't be its own lowest. Except under its clusters, a species is described below as it is with no outer waters.", "outer_waters": "The learned potential searched about 250 arrangements of the outer waters on that form, and B3LYP-D4 relaxed the whole of the likeliest cluster in which the solute keeps its protons and ligands. Its vibrations are from one-sided differences of DFT's forces, less the potential's estimate of their anharmonic error. A solute X has the chemical potential of X(H₂O)₁₂, less that of (H₂O)₁₂ at a twelfth of the liquid's concentration. One minimum so stands for the liquid's many arrangements. Bound waters may come off as it relaxes, which leaves more than 12 outer ones, and those further ones are subtracted at water's own chemical potential. The solute's conformation isn't searched again among the waters, so it may keep an inner hydrogen bond that they would really open. A free ligand, or an ion with only water's ligands, usually has the mean of two or three independent searches. Any CCSD(T) value with outer waters is ωB97M-V's, plus what CCSD(T) changes in the reaction without them, in which each proton is for this counted as H₃O⁺ less H₂O. There is none if a species has another form among the waters.", "free_energies": "All methods share the terms for nuclear motion: a rigid rotor with B3LYP-D4's unscaled harmonic vibrations, from differences of its forces, with Grimme's free-rotor entropy for modes under about 100 cm⁻¹. Small imaginary wavenumbers, which waters' nearly free turns often give, count as real. The terms include the spin's multiplicity and the symmetry number, which for a complex and its clusters is that of its donors on the nearest ideal polyhedron, halved if it's chiral and its ligand isn't. A linear complex has the whole molecule's, if that is larger. Other forms, conformers and orbital degeneracy aren't counted. Solutes are at 1 mol/L, and water is the pure liquid.", "stand_ins": "So it searched again, with a closed-shell element standing in for the centre, for the outer waters of [Hf(OH)₂(H₂O)₆]²⁺, and for the outer waters of [Hf(C₂H₂O₃)(H₂O)₆]²⁺. DFT relaxed both results with the real element, and the second was taken if it was clearly lower or a new form.", "energies": "Final energies are single points by PySCF, in the def2-TZVPD basis with density fitting, in SMD's continuum of water at 25 °C, with SMD18's radii for Br and I and at least 2 Å for each metal. Elements past Kr have def2's scalar-relativistic core potentials, and there is no other relativity, no spin–orbit coupling and no counterpoise correction. The second continuum is C-PCM, with 1.2 times the van der Waals radii (1.32 Å for H, and at least 2.4 Å for metals) and no surface tensions. The values in a vacuum are on the same structures. There most ions with two or more negative charges don't bind their last electrons, which only the basis holds in. CCSD(T) is a composite estimate of its basis limit in a vacuum, with ωB97M-V's solvation energy added: Hartree–Fock in quadruple zeta, MP2's correlation extrapolated from triple and quadruple zeta (both by PySCF), and Psi4's DLPNO-CCSD(T) less its local MP2 in triple zeta, with its normal cut-offs, but for a tight one on pairs and looser ones on triples. The bases are jun-cc-pV(n+d)Z for H, B to F and Al to Cl, cc-pwCVnZ for the d block, and aug-cc-pwCVnZ less its highest diffuse shell for the heavier p block, with core potentials from Cu on. The d block's outer cores and the heavier p block's d shells are correlated, and other cores are frozen. On 14 small reactions of ours, the local approximation was 0.014 eV (0.6% of their mean size) from canonical CCSD(T) on average, and at most 0.04 eV (3%), and bound every complex a little too weakly.", "water": "With outer waters, a water molecule's chemical potential is the step from (H₂O)₁₂ to (H₂O)₁₃, by the means of about 16 searches of each. Without them, it's that of one molecule in the continuum, at 55.34 mol/L.", "properties": "Charges, spins and Wiberg's bond orders are of ωB97M-V's orbitals in SMD, in intrinsic atomic orbitals that are built on the free atoms' Hartree–Fock orbitals. The frontier levels are that calculation's too, where the lowest empty one is often a diffuse state, and the dipole is about the centre of mass.", "tests": "Of 464 species that were searched again with twice the starts, 13 came out over 14 kJ/mol lower with outer waters, which is 2.5 powers of ten in a constant, and 13 as much higher. The largest fall was 25 kJ/mol. Of 925 searches of outer waters on ions that had several, 1 ended over 25 kJ/mol above their middle one, or the lower of two. Such a stray is left out, but wouldn't be noticed in a complex with a ligand, which nearly always has only one. In 189 reactions with no outer waters, ωB97M-V/def2-QZVPPD was 2.9 kJ/mol from the main method on average (4.2% of their free energies' mean size). In 189 reactions with no outer waters, ωB97M-V by Psi4 was 0.9 kJ/mol from the main method on average (1.3% of their free energies' mean size).", "runs": "The runs below include those on rival forms, whose warnings needn't apply to the forms that are used."}, "results": [{"model": "with 12 outer waters", "equation": "[Hf(OH)₂(H₂O)₆]²⁺ + C₂H₄O₃ ⇌ [Hf(C₂H₂O₃)(H₂O)₆]²⁺ + 2 H₂O", "known_error": "We found too few measured constants of this sort to check it. As a rough guide, this is the check of our binding constants. Against 553 binding constants that were measured, or follow from measured constants, ωB97M-V's values with 12 outer waters were 2.5 powers of ten off on average (50% of their mean size), with a mean error of +1.8.", "scatter": "Independent searches of one solute's outer waters scatter by about 6 kJ/mol, which here is a standard deviation of about 1.4 in the value.", "log₁₀ K of exchange": {"ωB97M-V": 7.8, "PBE0-D3(BJ)": 8.1, "r²SCAN-D4": 7.2, "CCSD(T)": 9.2}, "agreement": "The 4 methods agree in sign, and span 2.0, or 26% of ωB97M-V's value. They share the structures and the model of the water, whose errors aren't in that spread."}, {"model": "with no outer waters", "equation": "[Hf(OH)₂(H₂O)₆]²⁺ + C₂H₄O₃ ⇌ [Hf(C₂H₂O₃)(H₂O)₆]²⁺ + 2 H₂O", "known_error": "We found too few measured constants of this sort to check it. As a rough guide, this is the check of our binding constants. Against 553 binding constants that were measured, or follow from measured constants, ωB97M-V's values with no outer waters were 9.3 powers of ten off on average (185% of their mean size), with a mean error of +9.3.", "log₁₀ K of exchange": {"ωB97M-V": 6.3, "PBE0-D3(BJ)": 6.7, "r²SCAN-D4": 5.9, "LC-ωPBE-D3(BJ)": 7.2, "CCSD(T)": 7.7}, "agreement": "The 5 methods agree in sign, and span 1.8, or 29% of ωB97M-V's value. They share the structures and the model of the water, whose errors aren't in that spread.", "in_another_continuum": {"ωB97M-V in C-PCM": 4.5}}], "free_energy's_parts_kJ_per_mol": {"ωB97M-V energy in a vacuum": 55.1, "ωB97M-V SMD solvation": -77.8, "B3LYP-D4 nuclear motion, with spin and symmetry": -13.2, "total with no outer waters": -35.9, "ωB97M-V change to the model with outer waters": -8.6, "total with 12 outer waters": -44.5}, "species": [{"species": "[Hf(OH)₂(H₂O)₆]²⁺", "spin": "singlet", "coordination_number": 8, "shape": "dodecahedral", "bonds_to_the_centre": [{"donor": "OH", "B3LYP-D4_lengths_Å": [2.014, 2.015], "ωB97M-V_bond_orders": [0.83, 0.83]}, {"donor": "H₂O", "B3LYP-D4_lengths_Å": [2.299, 2.301, 2.313, 2.314, 2.368, 2.37], "ωB97M-V_bond_orders": [0.34, 0.34, 0.34, 0.34, 0.3, 0.3]}], "ωB97M-V_charges_e": {"Hf": 1.75, "H₂O, on average": 0.2, "OH, on average": -0.47}, "most_positive_proton": {"on": "O", "ωB97M-V_charge_e": 0.444, "B3LYP-D4_bond_length_Å": 0.971}, "ωB97M-V_levels_eV": {"highest filled": -10.858, "lowest empty": 0.367}, "ωB97M-V_dipole_D": 13.22, "ωB97M-V_SMD_solvation_energy_kJ_per_mol": -984.5, "CCSD_T1_diagnostic": 0.013, "B3LYP-D4_zero_point_energy_kJ_per_mol": 460.3, "symmetry_number": 1.0, "searched": {"relaxations by the learned potential": 264, "constitutions ranked by DFT": 10, "forms that DFT began to relax": 6}, "other_forms": [{"form": "[Hf(OH)₂(H₂O)₅]²⁺", "spin": "singlet", "shape": "pentagonal bipyramidal", "donors": {"H₂O": 5, "OH": 2}, "free_energy_above_it_with_no_outer_waters_kJ_per_mol": {"ωB97M-V": -10.1, "PBE0-D3(BJ)": -17.0, "r²SCAN-D4": -9.5, "LC-ωPBE-D3(BJ)": -16.7}}, {"form": "[Hf(OH)₂(H₂O)₄]²⁺", "spin": "singlet", "shape": "octahedral", "donors": {"OH": 2, "H₂O": 4}, "free_energy_above_it_with_no_outer_waters_kJ_per_mol": {"ωB97M-V": -8.2, "PBE0-D3(BJ)": -18.9, "r²SCAN-D4": -3.6, "LC-ωPBE-D3(BJ)": -21.2}}], "forms_compared_with_outer_waters": {"about": "Each is from its own search, and as DFT left it. Their free energies are by ωB97M-V and the learned potential's vibrations, and are unsure by about 10 kJ/mol. ", "forms": [{"form": "[Hf(OH)₂(H₂O)₆]²⁺", "spin": "singlet", "shape": "dodecahedral", "donors": {"H₂O": 6, "OH": 2}, "free_energy_kJ_per_mol": 0}, {"form": "[Hf(OH)₂(H₂O)₅]²⁺", "spin": "singlet", "shape": "capped trigonal prismatic", "donors": {"H₂O": 5, "OH": 2}, "free_energy_kJ_per_mol": 2}]}, "its_clusters_with_outer_waters": [{"hydrogen_bonds_given_to_the_outer_waters": 8, "hydrogen_bonds_taken_from_them": 2, "ωB97M-V_charge_on_them_e": 0.48, "B3LYP-D4_bonds_to_the_centre_Å": {"OH": [2.056, 2.064], "H₂O": [2.227, 2.276, 2.305, 2.316, 2.347, 2.364]}, "ωB97M-V_chemical_potential_less_that_with_no_outer_waters_kJ_per_mol": -42.9}, {"hydrogen_bonds_given_to_the_outer_waters": 10, "hydrogen_bonds_taken_from_them": 3, "ωB97M-V_charge_on_them_e": 0.54, "B3LYP-D4_bonds_to_the_centre_Å": {"OH": [2.065, 2.069], "H₂O": [2.242, 2.246, 2.3, 2.319, 2.34, 2.371]}, "ωB97M-V_chemical_potential_less_that_with_no_outer_waters_kJ_per_mol": -46.0}]}, {"species": "C₂H₄O₃", "spin": "singlet", "the_ligands'_movable_protons_are_on": {"alcohol O": 1, "carboxyl O": 1}, "most_positive_proton": {"on": "O", "ωB97M-V_charge_e": 0.424, "B3LYP-D4_bond_length_Å": 0.982}, "ωB97M-V_most_negative_donor's_charge_e": -0.62, "ωB97M-V_levels_eV": {"highest filled": -10.455, "lowest empty": 0.948}, "ωB97M-V_dipole_D": 5.84, "ωB97M-V_SMD_solvation_energy_kJ_per_mol": -55.4, "CCSD_T1_diagnostic": 0.0144, "B3LYP-D4_zero_point_energy_kJ_per_mol": 174.5, "symmetry_number": 1, "searched": {"relaxations by the learned potential": 132, "constitutions ranked by DFT": 1, "forms that DFT began to relax": 4}, "its_clusters_with_outer_waters": [{"hydrogen_bonds_given_to_the_outer_waters": 2, "hydrogen_bonds_taken_from_them": 3, "ωB97M-V_charge_on_them_e": 0.04, "ωB97M-V_chemical_potential_less_that_with_no_outer_waters_kJ_per_mol": 9.9}, {"hydrogen_bonds_given_to_the_outer_waters": 2, "hydrogen_bonds_taken_from_them": 3, "ωB97M-V_charge_on_them_e": 0.03, "ωB97M-V_chemical_potential_less_that_with_no_outer_waters_kJ_per_mol": 11.9}, {"hydrogen_bonds_given_to_the_outer_waters": 2, "hydrogen_bonds_taken_from_them": 4, "ωB97M-V_charge_on_them_e": 0.0, "ωB97M-V_chemical_potential_less_that_with_no_outer_waters_kJ_per_mol": 14.1}]}, {"species": "[Hf(C₂H₂O₃)(H₂O)₆]²⁺", "spin": "singlet", "coordination_number": 8, "shape": "dodecahedral", "bonds_to_the_centre": [{"donor": "alcohol O of C₂H₂O₃", "B3LYP-D4_lengths_Å": [1.999], "ωB97M-V_bond_orders": [0.85]}, {"donor": "carboxyl O of C₂H₂O₃", "B3LYP-D4_lengths_Å": [2.15], "ωB97M-V_bond_orders": [0.53]}, {"donor": "H₂O", "B3LYP-D4_lengths_Å": [2.239, 2.263, 2.285, 2.302, 2.31, 2.327], "ωB97M-V_bond_orders": [0.4, 0.38, 0.36, 0.35, 0.33, 0.32]}], "ωB97M-V_charges_e": {"Hf": 1.78, "C₂H₂O₃": -1.08, "H₂O, on average": 0.22}, "most_positive_proton": {"on": "O", "ωB97M-V_charge_e": 0.449, "B3LYP-D4_bond_length_Å": 0.972}, "ωB97M-V_levels_eV": {"highest filled": -10.073, "lowest empty": 0.356}, "ωB97M-V_dipole_D": 23.7, "ωB97M-V_SMD_solvation_energy_kJ_per_mol": -1056.2, "CCSD_T1_diagnostic": 0.0152, "B3LYP-D4_zero_point_energy_kJ_per_mol": 509.2, "symmetry_number": 1, "searched": {"relaxations by the learned potential": 176, "constitutions ranked by DFT": 32, "forms that DFT began to relax": 9}, "other_forms": [{"form": "[Hf(C₂H₃O₃)(OH)(H₂O)₅]²⁺", "spin": "singlet", "shape": "dodecahedral", "donors": {"alcohol OH of C₂H₃O₃": 1, "carboxyl O of C₂H₃O₃": 1, "OH": 1, "H₂O": 5}, "the_ligands'_movable_protons_are_on": {"alcohol O, bound to the centre": 1}, "free_energy_above_it_with_no_outer_waters_kJ_per_mol": {"ωB97M-V": 3.3, "PBE0-D3(BJ)": 5.7, "r²SCAN-D4": 5.8, "LC-ωPBE-D3(BJ)": 3.5}}, {"form": "[Hf(C₂H₃O₃)(OH)(H₂O)₄]²⁺", "spin": "singlet", "shape": "pentagonal bipyramidal", "donors": {"alcohol OH of C₂H₃O₃": 1, "carboxyl O of C₂H₃O₃": 1, "H₂O": 4, "OH": 1}, "the_ligands'_movable_protons_are_on": {"alcohol O, bound to the centre": 1}, "free_energy_above_it_with_no_outer_waters_kJ_per_mol": {"ωB97M-V": -3.2, "PBE0-D3(BJ)": -7.4, "r²SCAN-D4": 0.7, "LC-ωPBE-D3(BJ)": -9.9}}], "B3LYP-D4_harmonic_wavenumbers_cm⁻¹": "38 63 69 97 110 114 136 147 158 162 173 182 188 202 208 225 227 238 250 258 260 268 283 299 307 327 341 362 368 378 387 392 428 447 535 558 573 593 612 614 618 627 691 724 934 1016 1124 1237 1322 1355 1424 1549 1560 1563 1573 1587 1602 1680 3018 3066 3729 3733 3734 3736 3736 3739 3805 3809 3811 3812 3816 3820", "B3LYP-D4_atoms_Å": "Hf 0.000 0.000 0.000; O -0.452 0.278 1.927; C -1.378 1.233 2.366; C -1.844 2.073 1.181; O -1.335 1.685 0.047; O -2.627 3.016 1.300; H -2.266 0.757 2.822; H -0.938 1.903 3.126; O -2.036 -0.905 -0.393; O -0.034 -2.229 0.503; O -0.471 0.653 -2.166; O 1.448 -1.111 -1.443; O 1.994 -0.340 1.099; O 1.379 1.725 -0.368; H -2.698 -0.327 -0.809; H -2.106 -1.771 -0.830; H -0.664 -2.505 1.190; H 0.807 -2.671 0.710; H -0.544 -0.040 -2.843; H -1.261 1.212 -2.253; H 1.843 -0.607 -2.174; H 1.180 -1.968 -1.816; H 1.908 -0.476 2.057; H 2.596 -1.026 0.765; H 1.190 2.370 -1.069; H 2.343 1.618 -0.311", "forms_compared_with_outer_waters": {"about": "Each is from its own search, and as DFT left it. Their free energies are by ωB97M-V and the learned potential's vibrations, and are unsure by about 10 kJ/mol. ", "forms": [{"form": "[Hf(C₂H₂O₃)(H₂O)₆]²⁺", "spin": "singlet", "shape": "dodecahedral", "donors": {"alcohol O of C₂H₂O₃": 1, "carboxyl O of C₂H₂O₃": 1, "H₂O": 6}, "free_energy_kJ_per_mol": 0}, {"form": "[Hf(C₂H₃O₃)(OH)(H₂O)₅]²⁺", "spin": "singlet", "shape": "dodecahedral", "donors": {"alcohol OH of C₂H₃O₃": 1, "carboxyl O of C₂H₃O₃": 1, "OH": 1, "H₂O": 5}, "the_ligands'_movable_protons_are_on": {"alcohol O, bound to the centre": 1}, "free_energy_kJ_per_mol": 5}]}, "its_clusters_with_outer_waters": [{"hydrogen_bonds_given_to_the_outer_waters": 10, "hydrogen_bonds_taken_from_them": 4, "ωB97M-V_charge_on_them_e": 0.55, "B3LYP-D4_bonds_to_the_centre_Å": {"alcohol O of C₂H₂O₃": [2.05], "carboxyl O of C₂H₂O₃": [2.189], "H₂O": [2.224, 2.233, 2.243, 2.298, 2.307, 2.31]}, "ωB97M-V_chemical_potential_less_that_with_no_outer_waters_kJ_per_mol": -59.2}], "the_first_cluster's_B3LYP-D4_atoms_Å": "Hf 0.000 0.000 0.000; O -0.584 0.316 1.939; C -1.598 1.212 2.302; C -2.227 1.798 1.052; O -1.752 1.313 -0.046; O -3.113 2.664 1.088; H -2.392 0.713 2.889; H -1.206 2.040 2.921; O -1.623 -1.442 -0.482; O 0.476 -1.997 1.052; O -0.569 0.414 -2.187; O 1.546 -0.969 -1.289; O 2.023 0.280 1.080; O 0.829 2.045 -0.401; H -2.409 -1.046 -0.944; H -1.384 -2.272 -0.983; H -0.238 -2.257 1.657; H 0.668 -2.798 0.482; H -0.295 -0.190 -2.910; H -0.612 1.346 -2.503; H 1.278 -1.338 -2.168; H 2.309 -1.506 -0.942; H 2.383 -0.464 1.586; H 2.763 0.660 0.549; H 0.338 2.579 -1.083; H 1.792 2.110 -0.605; O -0.895 -3.585 -1.918; H -1.530 -4.298 -2.089; H -0.160 -3.979 -1.386; O -3.066 3.951 -1.376; H -3.169 3.481 -0.512; H -3.808 3.643 -1.919; O 2.996 -2.896 2.245; H 3.309 -2.228 2.907; H 2.078 -2.621 2.060; O -0.671 3.117 -2.345; H -1.555 3.456 -2.035; H -0.341 3.751 -3.000; O 0.842 -0.255 4.159; H 0.381 -0.995 4.582; H 0.342 -0.087 3.315; O 1.218 -4.160 -0.347; H 2.069 -3.790 -0.655; H 1.471 -4.785 0.376; O 3.518 -2.527 -0.415; H 3.525 -2.618 0.571; H 4.435 -2.388 -0.694; O 0.329 -1.770 -3.542; H 0.706 -2.055 -4.387; H -0.157 -2.541 -3.161; O 2.260 -5.546 1.785; H 2.615 -4.705 2.147; H 1.661 -5.883 2.468; O 3.530 1.728 -0.631; H 3.884 1.331 -1.443; H 4.178 2.398 -0.362; O 3.497 -0.868 3.992; H 3.964 -0.120 3.591; H 2.547 -0.587 4.039; O -3.686 -0.037 -1.537; H -3.666 0.034 -2.503; H -3.163 0.725 -1.215"}], "run_times": ["a search by a learned potential (OrbMol-v2, with a cheap continuum), with single points by B3LYP-D4 in C-PCM water in PySCF, 3 runs (3 to 23 atoms): 18 to 233 s each on 8 vCPUs (AMD EPYC).", "relaxation of the likeliest forms by B3LYP-D4 in C-PCM water, in PySCF (23 atoms): 755 s on 8 vCPUs (AMD EPYC).", "a search by a learned potential (OrbMol-v2, with a cheap continuum), with single points and forces by B3LYP-D4 in C-PCM water in PySCF, 2 runs (26 to 29 atoms): 287 to 1,331 s each on 8 vCPUs (AMD EPYC).", "relaxation of the likeliest forms by B3LYP-D4 in C-PCM water, in PySCF, 2 runs (3 to 9 atoms): 17 to 101 s each on 4 vCPUs (AMD EPYC).", "vibrations by B3LYP-D4 in C-PCM water, in PySCF, 2 runs (3 to 9 atoms): 5 to 74 s each on 4 vCPUs (AMD EPYC).", "def2-TZVPD single points in PySCF, in four functionals in SMD water, and in ωB97M-V also in C-PCM and a vacuum, 12 runs (3 to 26 atoms): 11 to 1,097 s each on 4 vCPUs (AMD EPYC).", "vibrations by B3LYP-D4 in C-PCM water, in PySCF, 6 runs (17 to 26 atoms): 295 to 1,004 s each on 16 vCPUs (AMD EPYC, Intel Xeon).", "a search of outer waters by a learned potential (OrbMol-v2, with a cheap continuum), 9 runs (45 to 62 atoms): 697 to 1,341 s each on 32 vCPUs (AMD EPYC, Intel Xeon).", "relaxation with outer waters by B3LYP-D4 in C-PCM water, in PySCF, 11 runs (45 to 59 atoms): 409 to 1,274 s each on 16 vCPUs (AMD EPYC, Intel Xeon).", "a search of outer waters by a learned potential (OrbMol-v2, with a cheap continuum), with a closed-shell stand-in for the centre, 6 runs (56 to 62 atoms): 1,150 to 1,821 s each on 32 vCPUs (AMD EPYC, Intel Xeon).", "def2-TZVPD single points in PySCF, in three functionals in SMD water, 5 runs (45 to 56 atoms): 509 to 1,495 s each on 16 vCPUs (AMD EPYC, Intel Xeon).", "def2-TZVPD single points in PySCF, in three functionals in SMD water, 4 runs (59 to 62 atoms): 909 to 1,556 s each on 32 vCPUs (AMD EPYC, Intel Xeon).", "vibrations with outer waters by B3LYP-D4 in C-PCM water, in PySCF, 12 runs (45 to 62 atoms): 1,393 to 4,180 s each on 32 vCPUs (AMD EPYC, Intel Xeon).", "relaxation of the likeliest forms by B3LYP-D4 in C-PCM water, in PySCF (29 atoms): 979 s on 16 vCPUs (AMD EPYC).", "def2-TZVPD single points in PySCF, in four functionals in SMD water, and in ωB97M-V also in C-PCM and a vacuum (29 atoms): 628 s on 8 vCPUs (AMD EPYC).", "relaxation with outer waters by B3LYP-D4 in C-PCM water, in PySCF, 4 runs (62 atoms): 782 to 928 s each on 32 vCPUs (AMD EPYC, Intel Xeon)."]}